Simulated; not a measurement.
{"formula": "C30H30N8O6", "space_group": "P-1", "property": "electric field gradients and quadrupole couplings", "method": {"name": "r²SCAN+rVV10", "program": "dft", "known_error": "In our tests on 74 crystals, 83 quadrupole couplings of various elements lay typically 10% from the measured ones, and within 25% four times in five, though small ones can be far off."}, "notes": ["The gradients are for atoms at rest. Vzz is the tensor's principal value of largest size. A coupling is the size of eQVzz/h, for the isotope's tabulated quadrupole moment Q (Stone, IAEA, INDC(NDS)-0833, 2021). A site's number counts its element's sites in the structure's order.", "Our tests had no ²H, and no ¹⁴N in a molecule. Where water or a CH₃, NH₃ or NH₄ group turns, a measured coupling is an average, and can be far smaller.", "The remaining notes are on the crystal's structure and ground state.", "In a crystal of molecules, the gap in r²SCAN+rVV10 was typically 35 to 45% narrower than by G₀W₀ in our tests."], "caution": "Some of these results are doubtful; see the notes after them.", "values": {"sites": {"C1": {"Vzz_1e21_V_per_m2": 3.27, "asymmetry": 0.08}, "C2": {"Vzz_1e21_V_per_m2": 3.16, "asymmetry": 0.69}, "C3": {"Vzz_1e21_V_per_m2": -0.58, "asymmetry": 0.94}, "C4": {"Vzz_1e21_V_per_m2": 2.29, "asymmetry": 0.61}, "C5": {"Vzz_1e21_V_per_m2": 3.1, "asymmetry": 0.61}, "C6": {"Vzz_1e21_V_per_m2": 3.17, "asymmetry": 0.66}, "C7": {"Vzz_1e21_V_per_m2": 2.53, "asymmetry": 0.43}, "C8": {"Vzz_1e21_V_per_m2": 2.79, "asymmetry": 0.24}, "C9": {"Vzz_1e21_V_per_m2": 3.85, "asymmetry": 0.03}, "C10": {"Vzz_1e21_V_per_m2": 2.92, "asymmetry": 0.82}, "C11": {"Vzz_1e21_V_per_m2": 3.47, "asymmetry": 0.14}, "C12": {"Vzz_1e21_V_per_m2": 0.64, "asymmetry": 0.52}, "C13": {"Vzz_1e21_V_per_m2": 3.8, "asymmetry": 0.07}, "C14": {"Vzz_1e21_V_per_m2": 3.0, "asymmetry": 0.09}, "C15": {"Vzz_1e21_V_per_m2": 3.95, "asymmetry": 0.8}, "H1": {"Vzz_1e21_V_per_m2": 2.9, "asymmetry": 0.05, "isotope": "2H", "quadrupole_coupling_size_MHz": 0.2, "highest_NQR_line_MHz": 0.152}, "H2": {"Vzz_1e21_V_per_m2": 2.74, "asymmetry": 0.03, "isotope": "2H", "quadrupole_coupling_size_MHz": 0.189, "highest_NQR_line_MHz": 0.143}, "H3": {"Vzz_1e21_V_per_m2": 2.77, "asymmetry": 0.06, "isotope": "2H", "quadrupole_coupling_size_MHz": 0.191, "highest_NQR_line_MHz": 0.146}, "H4": {"Vzz_1e21_V_per_m2": 3.2, "asymmetry": 0.18, "isotope": "2H", "quadrupole_coupling_size_MHz": 0.221, "highest_NQR_line_MHz": 0.176}, "H5": {"Vzz_1e21_V_per_m2": 2.74, "asymmetry": 0.03, "isotope": "2H", "quadrupole_coupling_size_MHz": 0.189, "highest_NQR_line_MHz": 0.143}, "H6": {"Vzz_1e21_V_per_m2": 1.54, "asymmetry": 0.21, "isotope": "2H", "quadrupole_coupling_size_MHz": 0.106, "highest_NQR_line_MHz": 0.085}, "H7": {"Vzz_1e21_V_per_m2": 2.72, "asymmetry": 0.07, "isotope": "2H", "quadrupole_coupling_size_MHz": 0.188, "highest_NQR_line_MHz": 0.144}, "H8": {"Vzz_1e21_V_per_m2": 2.73, "asymmetry": 0.03, "isotope": "2H", "quadrupole_coupling_size_MHz": 0.188, "highest_NQR_line_MHz": 0.143}, "H9": {"Vzz_1e21_V_per_m2": 2.87, "asymmetry": 0.06, "isotope": "2H", "quadrupole_coupling_size_MHz": 0.199, "highest_NQR_line_MHz": 0.152}, "H10": {"Vzz_1e21_V_per_m2": 2.51, "asymmetry": 0.12, "isotope": "2H", "quadrupole_coupling_size_MHz": 0.173, "highest_NQR_line_MHz": 0.135}, "H11": {"Vzz_1e21_V_per_m2": 2.66, "asymmetry": 0.03, "isotope": "2H", "quadrupole_coupling_size_MHz": 0.184, "highest_NQR_line_MHz": 0.139}, "H12": {"Vzz_1e21_V_per_m2": 2.73, "asymmetry": 0.05, "isotope": "2H", "quadrupole_coupling_size_MHz": 0.188, "highest_NQR_line_MHz": 0.144}, "H13": {"Vzz_1e21_V_per_m2": 2.86, "asymmetry": 0.05, "isotope": "2H", "quadrupole_coupling_size_MHz": 0.198, "highest_NQR_line_MHz": 0.151}, "H14": {"Vzz_1e21_V_per_m2": 2.75, "asymmetry": 0.06, "isotope": "2H", "quadrupole_coupling_size_MHz": 0.19, "highest_NQR_line_MHz": 0.145}, "H15": {"Vzz_1e21_V_per_m2": 2.8, "asymmetry": 0.05, "isotope": "2H", "quadrupole_coupling_size_MHz": 0.193, "highest_NQR_line_MHz": 0.147}, "O1": {"Vzz_1e21_V_per_m2": 12.0, "asymmetry": 0.17, "isotope": "17O", "quadrupole_coupling_size_MHz": 7.43, "highest_NQR_line_MHz": 2.22}, "O2": {"Vzz_1e21_V_per_m2": -15.4, "asymmetry": 0.16, "isotope": "17O", "quadrupole_coupling_size_MHz": 9.51, "highest_NQR_line_MHz": 2.84}, "O3": {"Vzz_1e21_V_per_m2": -14.8, "asymmetry": 0.07, "isotope": "17O", "quadrupole_coupling_size_MHz": 9.19, "highest_NQR_line_MHz": 2.75}, "N1": {"Vzz_1e21_V_per_m2": -11.2, "asymmetry": 0.24, "Vzz_axis": "at 41° to its shortest bond (to C)", "isotope": "14N", "quadrupole_coupling_size_MHz": 5.54, "highest_NQR_line_MHz": 4.49}, "N2": {"Vzz_1e21_V_per_m2": -8.05, "asymmetry": 0.25, "Vzz_axis": "at 59° to its shortest bond (to C)", "isotope": "14N", "quadrupole_coupling_size_MHz": 3.98, "highest_NQR_line_MHz": 3.23}, "N3": {"Vzz_1e21_V_per_m2": -8.04, "asymmetry": 0.71, "Vzz_axis": "at 89° to the line to its nearest atom, an H", "isotope": "14N", "quadrupole_coupling_size_MHz": 3.98, "highest_NQR_line_MHz": 3.69}, "N4": {"Vzz_1e21_V_per_m2": -9.52, "asymmetry": 0.31, "Vzz_axis": "at 58° to its shortest bond (to C)", "isotope": "14N", "quadrupole_coupling_size_MHz": 4.71, "highest_NQR_line_MHz": 3.89}}}, "structure": {"cell": {"a": 5.892, "b": 7.071, "c": 16.706, "alpha": 91.16, "beta": 80.55, "gamma": 81.46}, "sites": [["C", "2i", -0.0154, 0.0292, 0.2518], ["C", "2i", 0.0098, 0.5751, 0.2621], ["C", "2i", 0.1001, 0.9645, 0.4656], ["C", "2i", 0.1039, 0.1468, 0.0992], ["C", "2i", 0.1783, 0.9102, 0.7973], ["C", "2i", 0.1644, 0.2221, 0.0165], ["C", "2i", 0.2022, 0.6142, 0.12], ["C", "2i", 0.2089, 0.555, 0.2022], ["C", "2i", 0.2189, 0.0223, 0.2207], ["C", "2i", 0.2223, 0.4577, 0.3595], ["C", "2i", 0.281, 0.0813, 0.1423], ["C", "2i", 0.2957, 0.8325, 0.4943], ["C", "2i", 0.4225, 0.4858, 0.225], ["C", "2i", 0.4286, 0.4351, 0.3044], ["C", "2i", 0.492, 0.2223, 0.5702], ["H", "2i", 0.0746, 0.0158, 0.6879], ["H", "2i", 0.0355, 0.8871, 0.4188], ["H", "2i", 0.1586, 0.3624, 0.7513], ["H", "2i", 0.1847, 0.742, 0.9869], ["H", "2i", 0.1693, 0.0859, 0.4362], ["H", "2i", 0.1997, 0.3996, 0.5951], ["H", "2i", 0.2206, 0.4225, 0.4225], ["H", "2i", 0.2387, 0.7001, 0.5169], ["H", "2i", 0.3617, 0.9081, 0.7748], ["H", "2i", 0.3692, 0.6209, 0.0813], ["H", "2i", 0.3533, 0.8983, 0.546], ["H", "2i", 0.3482, 0.9691, 0.2574], ["H", "2i", 0.4089, 0.6189, 0.6757], ["H", "2i", 0.4194, 0.5276, 0.8198], ["H", "2i", 0.4605, 0.0788, 0.1138], ["O", "2i", 0.3383, 0.3579, 0.5476], ["O", "2i", 0.364, 0.2373, 0.986], ["O", "2i", 0.4622, 0.149, 0.6359], ["N", "2i", 0.0068, 0.6627, 0.0953], ["N", "2i", 0.0172, 0.5284, 0.3385], ["N", "2i", 0.0262, 0.7267, 0.0193], ["N", "2i", 0.1224, 0.8505, 0.8719]], "relaxed_in": "r²SCAN+rVV10", "starting_structure": "a measured one from the Crystallography Open Database"}, "ground_state": {"method": "r²SCAN+rVV10", "program": "dft", "energy_above_hull_meV_per_atom": 223, "magnetic_order": "none"}, "notes_on_the_results": {"notes": ["By Löwdin's projections, N1's p orbital along the axis of Vzz holds 1.58 electrons, and the two across it 1.08 each on average; N2's p orbital along the axis of Vzz holds 1.54 electrons, and the two across it 1.18 each on average; N4's p orbital along the axis of Vzz holds 1.61 electrons, and the two across it 1.15 each on average. These counts move charge from anions to cations, so they compare only between sites with like neighbours, and to about 0.03 electron. In our tests such counts followed large changes of a gradient, but not always those of about 10%.", "Where the asymmetry is near 1, Vzz's sign and axis say little."]}, "run_times": {"this_property": ["r²SCAN+rVV10 single point with electric field gradients (74 atoms, 60 k-points): 51 s on 16 vCPUs (Intel Xeon).", "r²SCAN+rVV10 single point (74 atoms, 60 k-points): 76 s on 16 vCPUs (Intel Xeon).", "Together these used 34 vCPU-minutes."]}}